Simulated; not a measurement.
{"formula": "ScAs3O9", "space_group": "Cc", "property": "orbital make-up of the electronic states", "method": {"name": "r²SCAN, with Löwdin's projections of the states", "program": "our DFT code", "known_error": "In our tests on 61 crystals, our DFT code and VASP agreed within 0.05 eV on a centre and 1 point on a share nine times in ten, but another choice of orbitals often changes a share by 10 to 60% of itself, and typically moves a centre by 0.1 eV, or by 0.3 for an early metal's d and 0.7 for a metal's p."}, "notes": ["Our DFT code projects the states on free atoms' orbitals, made orthogonal by Löwdin's method, and our own script averages over energy, so counts and shares are approximate.", "A shell's centre is the mean energy of the middle 80% of its filled states, over all its element's atoms, and its marks are the means around their 10% and 90% points. Its count includes its share of the bonds, so a formally empty shell has one too.", "What a shell has below the lowest energy that is counted, as in the 2s bands of N, O and F, is left out, so its count can be short.", "Energies are from the valence-band top, and states are counted down to −12 eV, or −17 for As 4s. A shell may have gaps between its marks, so its centre is a mean and needn't be a level. Weight in a distant band can pull a mark far out, and the centre too.", "The shares of the highest filled and the lowest empty state are means over any states that are degenerate with them. Those within 0.3 eV can differ, since a flatter band nearby can outweigh that state.", "The rest of the states lies in shells that aren't named, such as most elements' outer s, or in no orbital, as between the atoms. Most metals' empty p shells aren't projected on, so their neighbours' counts and shares take in part of that weight.", "The d shell of Sc is wide enough to take in part of the neighbours' states, so its weight in the filled states can be too high.", "The remaining notes are on the crystal's structure and ground state.", "The gap in r²SCAN is typically 20 to 30% too narrow, by our tests."], "values": {"filled_shells": {"Sc 3d": {"electrons_per_atom": 1.1, "centre_eV": -2.69, "lower_mark_eV": -5.7, "upper_mark_eV": -0.9}, "As 4s": {"electrons_per_atom": 0.5, "centre_eV": -8.69, "lower_mark_eV": -10.5, "upper_mark_eV": -5.4}, "As 4p": {"electrons_per_atom": 1.2, "centre_eV": -4.73, "lower_mark_eV": -8.3, "upper_mark_eV": -1.8}, "O 2p": {"electrons_per_atom": 4.9, "centre_eV": -2.22, "lower_mark_eV": -6.2, "upper_mark_eV": -0.4}}, "shares_within_0.3_eV_of_the_valence_band_top_percent": {"O 2p": 97, "As 4p": 1, "the rest": 2}, "shares_within_0.3_eV_of_the_conduction_band_bottom_percent": {"As 4s": 35, "O 2p": 28, "As 4p": 3, "Sc 3d": 1, "the rest": 34}, "shares_of_the_highest_filled_state_percent": {"O 2p": 97, "As 4p": 1, "the rest": 2}, "shares_of_the_lowest_empty_state_percent": {"As 4s": 34, "O 2p": 25, "As 4p": 2, "the rest": 39}}, "structure": {"cell": {"a": 14.098, "b": 6.803, "c": 10.083, "beta": 127.53}, "sites": [["Sc", "4a", 0, 0.2323, 0], ["As", "4a", 0.1373, 0.107, 0.8233], ["As", "4a", 0.2382, 0.4435, 0.7203], ["As", "4a", 0.3606, 0.0791, 0.6731], ["O", "4a", 0.0259, 0.1107, 0.8338], ["O", "4a", 0.1296, 0.0526, 0.1952], ["O", "4a", 0.1483, 0.3425, 0.7673], ["O", "4a", 0.1521, 0.3935, 0.0761], ["O", "4a", 0.2519, 0.2579, 0.6124], ["O", "4a", 0.2784, 0.0954, 0.0162], ["O", "4a", 0.3664, 0.488, 0.3941], ["O", "4a", 0.4019, 0.0255, 0.3474], ["O", "4a", 0.4621, 0.1721, 0.6605]], "relaxed_in": "r²SCAN", "starting_structure": "a calculated one from the Alexandria database"}, "ground_state": {"method": "r²SCAN", "program": "our DFT code", "energy_above_hull_meV_per_atom": 20, "magnetic_order": "none"}, "run_times": {"this_property": ["Our DFT code, r²SCAN single point with density of states (26 atoms, 5×5×5 k-mesh, 10×10×10 k-mesh for the density of states): 2.7 min on 16 vCPUs (AMD EPYC)."]}}